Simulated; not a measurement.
{"formula": "C4H6CuO6", "space_group": "P2_1/c", "property": "one free layer's structure and bands, and the energy to peel it off the crystal", "method": {"name": "r²SCAN+rVV10, with HSE06 for the gap that is marked so", "program": "dft", "known_error": "Layers with moments or a Hubbard U are all but untested against measurement, and in our tests of r²SCAN+rVV10 on others its exfoliation energies lay within the wide scatter of measurements for three crystals and 35% under the one measurement for a fourth, the gaps of 11 monolayers were on average a fifth narrower than tunnelling spectra give on a substrate (which itself narrows them), and the ionisation energies of three dichalcogenides were within 0.15 eV of the usual values on a substrate, so that with the narrow gaps their affinities came out 0.4 to 0.6 eV too large, while wide-gap BN's ionisation energy was 1.5 eV too small. Those tests were all without HSE06."}, "notes": ["Energies are for each Å² that the layer has in the crystal.", "The layers touch through hydrogen atoms and may be held by hydrogen bonds, which hold none of the crystals in our tests.", "The layer's values leave out spin–orbit coupling.", "The free layer keeps the order of spins that it has within the crystal, and no other was tried.", "The shortest contact between the crystal's layers is H–O.", "The layer was relaxed with about 14 Å of vacuum between its images, keeping its symmetry, and wasn't tested for distortions or unstable vibrations.", "The space group and the ground state are the bulk crystal's, as are the sizes of the errors in the later notes, though their warnings about the method hold for the layer too.", "The remaining notes are on the crystal's structure and ground state.", "r²SCAN binds monovalent Cu in oxides too weakly against divalent Cu and the metal, by about 0.1 eV for each Cu atom in our test against measurement. So it makes Cu₂O unstable against CuO and Cu, though the real one is stable.", "Without a U, the gap in r²SCAN+rVV10 of a compound with moments on an open d shell can be several times too narrow.", "r²SCAN+rVV10 can choose the wrong magnetic order, or give one to a crystal that really has none."], "caution": "Some of these results are doubtful; see the notes after them.", "values": {"exfoliation_energy_meV_per_Å2": null, "layer_band_gap_eV": null, "layer_spacing_in_the_crystal_Å": 4.7, "shortest_contact_between_layers_Å": 1.58}, "structure": {"free_layer": {"layer_group_in_its_standard_setting": "p2_1/b11", "cell": {"a": 7.478, "b": 8.831, "gamma": 90.0}, "columns": ["element", "x", "y", "height_Å", "moment_within_its_sphere_μB"], "atoms": [["Cu", 0.0, 0.0, 0.0, 0.69], ["Cu", 0.5, 0.5, 0.0, 0.69], ["H", 0.0301, 0.1524, -2.077, 0.0], ["H", 0.4699, 0.6524, -2.077, 0.0], ["H", 0.2182, 0.3467, -1.822, 0.0], ["H", 0.2818, 0.8467, -1.822, 0.0], ["H", 0.106, 0.7169, -1.674, 0.0], ["H", 0.394, 0.2169, -1.674, 0.0], ["H", 0.606, 0.7831, 1.674, 0.0], ["H", 0.894, 0.2831, 1.674, 0.0], ["H", 0.7182, 0.1533, 1.822, 0.0], ["H", 0.7818, 0.6533, 1.822, 0.0], ["H", 0.5301, 0.3476, 2.077, 0.0], ["H", 0.9699, 0.8476, 2.077, 0.0], ["C", 0.246, 0.7359, -1.41, 0.0], ["C", 0.254, 0.2359, -1.41, 0.0], ["C", 0.7442, 0.2545, -0.107, 0.0], ["C", 0.7558, 0.7545, -0.107, 0.0], ["C", 0.2442, 0.2455, 0.107, 0.0], ["C", 0.2558, 0.7455, 0.107, 0.0], ["C", 0.746, 0.7641, 1.41, 0.0], ["C", 0.754, 0.2641, 1.41, 0.0], ["O", 0.1517, 0.1169, -1.968, 0.0], ["O", 0.3483, 0.6169, -1.968, 0.0], ["O", 0.6517, 0.3462, -0.772, 0.06], ["O", 0.8483, 0.8462, -0.772, 0.06], ["O", 0.6668, 0.6521, -0.689, 0.06], ["O", 0.8332, 0.1521, -0.689, 0.06], ["O", 0.1668, 0.8479, 0.689, 0.06], ["O", 0.3332, 0.3479, 0.689, 0.06], ["O", 0.1517, 0.1538, 0.772, 0.06], ["O", 0.3483, 0.6538, 0.772, 0.06], ["O", 0.6517, 0.3831, 1.968, 0.0], ["O", 0.8483, 0.8831, 1.968, 0.0]], "relaxed_in": "r²SCAN+rVV10"}, "bulk_crystal": {"cell": {"a": 5.1, "b": 6.603, "c": 9.568, "beta": 112.81}, "sites": [["Cu", "2a", 0, 0, 0], ["H", "4e", 0.199, -0.0087, 0.4196], ["H", "4e", 0.3284, 0.195, 0.3418], ["H", "4e", 0.459, 0.1964, 0.0821], ["C", "4e", 0.1172, 0.7059, 0.2085], ["C", "4e", 0.184, 0.1543, 0.3971], ["O", "4e", 0.2265, 0.6181, 0.3338], ["O", "4e", 0.2483, 0.66, 0.6651], ["O", "4e", 0.2512, 0.2366, 0.0357]], "relaxed_in": "r²SCAN+rVV10", "starting_structure": "a measured one from the Crystallography Open Database"}}, "ground_state": {"method": "r²SCAN+rVV10", "program": "dft", "energy_above_hull_meV_per_atom": 152, "magnetic_order": "ferromagnetic", "kind_of_order_is_decided_in_this_method": false}, "notes_on_the_results": {"notes": ["As the free layer relaxes it breaks or forms bonds (Cu–O goes from 1.96 to 2.49 Å), so it's no longer the crystal's layer. The state of the free layer is in doubt, since its cell was still changing at our limit on its steps. So the relaxed layer's figures are unreliable, and none is given as a value. Its structure is given as its runs left it.", "The layer changes its shape when it's freed, with atoms moving by up to 1.8 Å.", "The edges of the layer's gap belong to opposite spins.", "Where the edges lie is less sure than the gap, since other valleys may come close.", "In HSE06, by the DFT code, at the same positions and without spin–orbit coupling, the layer's gap is 3.45 eV. The crystal's gap in HSE06 is 4.27 eV.", "The remaining notes are on the crystal's structure and ground state.", "The magnetic order is undecided, since the lowest states are too close to rank with confidence.", "The gap depends on the order: in r²SCAN+rVV10 and on the same k-points, another state, with opposed spins and no net moment, has a gap that is 0.06 eV wider."]}, "run_times": {"this_property": ["r²SCAN+rVV10 single point, 18 runs (34 atoms, spin-polarised): from 12 s to 23 s (both of those: 72 k-points) on 16 vCPUs (AMD EPYC), summing to 4.8 min.", "r²SCAN+rVV10 relaxation in a fixed cell, 16 runs (34 atoms, spin-polarised): from 24 s (12 k-points, cell with vacuum, 7 steps) to 93 s (12 k-points, cell with vacuum, 26 steps) on 16 vCPUs (AMD EPYC), summing to 12 min.", "r²SCAN+rVV10 single point with band energies, 2 runs (34 atoms, 20 k-points, spin-polarised, cell with vacuum): 26 s (bands at 10 k-points) and 55 s (bands at 57 k-points) on 16 vCPUs (AMD EPYC).", "HSE06 single point with band energies (34 atoms, 4 k-points, bands at 1 k-point, spin-polarised, cell with vacuum): 59 s on 32 vCPUs (AMD EPYC).", "HSE06 single point with band energies (34 atoms, 30 k-points, bands at 1 k-point, spin-polarised): 35 s on 16 vCPUs (AMD EPYC).", "Together these used 5.6 vCPU-hours."]}}